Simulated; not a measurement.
{"formula": "CuAg2Zn", "space_group": "Imm2", "property": "relaxed structure and formation energy", "method": {"name": "r²SCAN", "program": "dft", "known_error": "On alloys and other crystals with few anions or none in our tests, it missed measured formation enthalpies by 0.05 eV per atom and volumes by 1.5% on average. Its competing phases and elements may have used any of our builds. Put on one zero, their energies agreed within 0.13 meV per atom in nine of ten, but about one magnetic run in fifty ended in another state."}, "notes": ["A learned potential took the relaxation's first steps, and DFT finished it. No distortion of lower symmetry was looked for, except any that an order of spins or orbitals brings, so the crystal may be unstable against one.", "The hull is built from a list of measured and predicted phases of these elements, in the same method. Most of those were relaxed by a learned potential and then loosely by DFT, which in a few left the potential's cell as it was.", "In our tests the cohesive energies of 22 transition metals missed by 0.4 eV per atom on average, and a compound carries its elements' errors in proportion.", "The states at the Fermi level are averaged over about 0.1 eV.", "A label such as Ag1 counts that element's sites, in the structure's order.", "The formation energy is relative to fcc Cu, fcc Ag and hcp Zn."], "structure": {"cell": {"a": 3.052, "b": 4.417, "c": 8.84}, "sites": [["Cu", "2a", 0, 0, 0], ["Ag", "2a", 0, 0, 0.4739], ["Ag", "2b", 0, 0.5, 0.2484], ["Zn", "2b", 0, 0.5, 0.7206]], "relaxed_in": "r²SCAN", "before_relaxation": {"source": "a calculated one from the Alexandria database", "space_group": "Imm2", "cell": {"a": 2.989, "b": 4.558, "c": 9.163}, "sites": [["Cu", "2a", 0, 0, 0], ["Ag", "2a", 0, 0, 0.4754], ["Ag", "2b", 0, 0.5, 0.2503], ["Zn", "2b", 0, 0.5, 0.7216]]}}, "values": {"formation_energy_eV_per_atom": 0.022, "energy_above_hull_meV_per_atom": 77, "cohesive_energy_eV_per_atom": 2.75, "band_gap_eV": 0.0, "states_at_fermi_level_per_eV_per_atom": 0.25, "unenhanced_sommerfeld_coefficient_mJ_per_K2_per_mol_of_atoms": 0.6, "density_g_per_cm3": 9.6, "volume_Å3_per_atom": 14.9, "magnetic_order": "none", "dimensions_of_bonding": 3, "is_polar": true, "nearest_neighbours_Å": {"Cu–Zn": 2.48, "Cu–Ag": 2.69, "Ag–Zn": 2.7}, "neighbours": {"Cu": "2 Zn at 2.48 Å, 8 Ag (4 at 2.69, 2 at 2.70 and 2 at 3.11 Å) and 2 Cu at 3.05 Å", "Ag1": "4 Cu at 2.69 Å, 4 Zn (2 at 2.71 and 2 at 3.10 Å) and 6 Ag (2 at 2.87, 2 at 2.98 and 2 at 3.05 Å)", "Ag2": "4 Zn at 2.70 Å, 4 Cu (2 at 2.70 and 2 at 3.11 Å) and 6 Ag (2 at 2.87, 2 at 2.98 and 2 at 3.05 Å)", "Zn": "2 Cu at 2.48 Å, 8 Ag (4 at 2.70, 2 at 2.71 and 2 at 3.10 Å) and 2 Zn at 3.05 Å"}, "lowest_mixture_of_other_formulas": [{"formula": "Ag", "share_of_atoms": 0.5}, {"formula": "Cu5Zn8", "space_group": "I-43m", "share_of_atoms": 0.342, "formation_energy_eV_per_atom": -0.126, "structure_is_from": "the Materials Project"}, {"formula": "Cu3Zn", "space_group": "Pm-3m", "share_of_atoms": 0.158, "formation_energy_eV_per_atom": -0.076, "structure_is_by_analogy": true}], "energy_above_that_mixture_meV_per_atom": 77}, "notes_on_the_results": {"notes": ["Another structure of this formula, one built by analogy with a form of CuAu₂Zn, in space group Fm-3m, lies 16 meV per atom above the crystal.", "No lower state came from starting with parallel spins."]}, "run_times": {"relaxation_and_ground_state": ["The learned potential PET-MAD, first guess at the structure, which DFT may not use (4 atoms): 12 s on 4 vCPUs (AMD EPYC).", "r²SCAN single point, 4 runs (4 atoms): from 11 s (135 k-points, spin-polarised) to 13 s (540 k-points, spin-polarised, light settings) on 4 vCPUs (Intel Xeon), summing to 46 s.", "r²SCAN relaxation (4 atoms, 648 k-points, 5 steps): 24 s on 4 vCPUs (Intel Xeon).", "r²SCAN relaxation (4 atoms, 3,645 k-points, 6 steps): 25 s on 16 vCPUs (Intel Xeon).", "r²SCAN single point with band energies (4 atoms, 960 k-points, bands at 520 k-points): 36 s on 4 vCPUs (Intel Xeon).", "Together these used 15 vCPU-minutes."]}}